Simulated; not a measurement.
{"formula": "Ca4Sb6O19", "space_group": "I23", "property": "elastic stiffness", "method": {"name": "r²SCAN, from the stresses under strains of about 1% with the atoms relaxed, at 0 K", "program": "dft", "known_error": "In our tests of r²SCAN on semiconductors and insulators without moments, the bulk modulus was typically 6% from the measured one (167 crystals), and the shear modulus 4%, mostly too high (57)."}, "notes": ["The constants are the independent ones, in Voigt's notation.", "The first three moduli are a polycrystal's, as Hill's means of Reuss's and Voigt's bounds, and they give the sound speeds and the Debye temperature. The hydrostatic bulk modulus is a single crystal's, in the limit of zero pressure. The minimum conductivity is Cahill's estimate of what vibrations alone would carry in the same solid fully disordered, at high temperature, and isn't the crystal's.", "An elastically stable crystal can still have unstable vibrations.", "The values leave out spin–orbit coupling.", "The remaining notes are on the crystal's structure and ground state.", "The gap in r²SCAN is typically 20 to 30% too narrow, by our tests."], "values": {"bulk_modulus_GPa": 111, "shear_modulus_GPa": 49.1, "young_modulus_GPa": 128, "poisson_ratio": 0.31, "elastically_stable": true, "elastic_constants_GPa": {"C11": 236, "C12": 48.3, "C44": 30.9}, "density_g_per_cm3": 5.02, "hydrostatic_bulk_modulus_GPa": 111, "bulk_modulus_bounds_GPa": [111, 111], "shear_modulus_bounds_GPa": [42.1, 56.1], "universal_anisotropy_index": 1.7, "bulk_over_shear_modulus": 2.26, "young_moduli_along_x_y_z_GPa": [219, 219, 219], "linear_compressibilities_along_x_y_z_per_TPa": [3.01, 3.01, 3.01], "longitudinal_sound_speed_km_per_s": 5.92, "transverse_sound_speed_km_per_s": 3.13, "mean_sound_speed_km_per_s": 3.49, "debye_temperature_K": 436, "minimum_lattice_thermal_conductivity_W_per_m_K": 1.2}, "structure": {"cell": {"a": 9.244}, "sites": [["Ca", "8c", 0.1408, 0.1408, 0.1408], ["Sb", "12e", 0.1647, 0.5, 0], ["O", "2a", 0, 0, 0], ["O", "12d", 0.3581, 0, 0], ["O", "24f", 0.0114, 0.2863, 0.3273]], "relaxed_in": "r²SCAN", "starting_structure": "a calculated one from the Alexandria database"}, "ground_state": {"method": "r²SCAN", "program": "dft", "energy_above_hull_meV_per_atom": 73, "magnetic_order": "none"}, "run_times": {"this_property": ["r²SCAN relaxation in a fixed cell for the elastic constants, 3 runs (29 atoms, 4×4×4 k-mesh): from 10 s (2 steps) to 58 s (5 steps) on 16 vCPUs (Intel Xeon), summing to 1.9 min."]}}